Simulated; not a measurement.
{"material": "amorphous SiO₂/largely crystalline HfO₂ with an oxide layer of 75% Ge and 25% Zr", "family": "dipole layers between amorphous silica and largely crystalline hafnia", "design": {"dopant": "Zr", "codopant": "Ge", "share": 75}, "added_cations_1e14_per_cm2": {"Ge": 5.44, "Zr": 1.81}, "method": "Learned potentials made this structure. NEP89 quenched the two films, and PET-MAD relaxed them, and then, with every mass set to 25 u, melted the middle of the stack at 5000 K, held it at 3200 K for 4.5 ps, cooled it to 1400 K in 9 ps and then to 100 K, and relaxed it. r²SCAN at 500 eV (PAW, Γ point, dipole correction) then relaxed it for up to 12 steps, towards 0.12 eV/Å. Atoms tagged 0 stayed where the potentials put them, and those tagged 2 moved as one body. The undoped stacks' and crystalline oxides' values were calculated beforehand in the DFT code, with the same PAW files. A threshold shift is the vacuum step of a blank, which is the same stack with a layer of HfO₂, less this stack's.", "check_against_measurements": "This method missed its check: for six elements, differences between mean shifts were 0.32 V off, where 0.25 was allowed and predicting no change gives 0.44. That supports a large change's direction, and not its size. The other quantities are unchecked. No measured shift was compared for Ge. No measured shift was compared for Zr.", "limits": "There is no silicon channel, gate metal or fixed charge, and the layer was put at the interface by hand. The potentials have no explicit long-range electrostatics. PET-MAD's energies favour large dipoles more than r²SCAN's do, so it probably exaggerates differences between layers. The slab's free faces can set its gap. The melt's height is fixed by an assumed volume for each oxide, which the added thickness mostly repeats.", "note": "This is one small glass. Its step scatters from glass to glass by 0.6 to 1.2 V, depending on the layer, so only the mean of many is a prediction. A state's shares are as the DFT code divides it among the atoms, and another division would give other shares.", "zero_of_the_shifts": "The blank only adds HfO₂ to HfO₂, which should shift nothing, yet its vacuum step lies 0.26 ± 0.05 V from that of the stack with no layer, for an unknown cause. So the zero of these shifts is unsure by about that much, and those from the blank were mostly more negative than the measured ones. This layer's mean shift is negative from the blank and positive from the stack with no layer, so the calculation doesn't show which way it moves a threshold.", "threshold_shift_of_all_cells_V": {"mean": -0.076, "standard_error": 0.07, "cells": 124, "mean_from_the_stack_with_no_layer": 0.179}, "r2SCAN": {"vacuum_step_hafnia_less_silica_eV": -1.726, "slab_gap_eV": 4.312, "highest_filled_state_shares": {"Si": 0.04, "O": 0.96, "Hf": 0.0, "Ge": 0.0, "Zr": 0.0}, "lowest_empty_state_shares": {"Si": 0.0, "O": 0.42, "Hf": 0.53, "Ge": 0.04, "Zr": 0.01}, "threshold_shift_V": -0.106, "largest_force_left_eV_per_angstrom": 0.445, "dopants": {"Ge": {"effective_coordination_number": 3.99, "oxygen_bond_angstrom": 1.743, "share_of_its_oxygens_on_Si": 0.25, "share_of_its_oxygens_on_Hf": 0.4}, "Zr": {"effective_coordination_number": 4.41, "oxygen_bond_angstrom": 2.013, "share_of_its_oxygens_on_Si": 0.5, "share_of_its_oxygens_on_Hf": 0.4}}, "Si_O_Si_bridges": 43, "oxygens_on_one_Si": 12, "O_O_bonds": 0}, "structure_from_the_learned_potentials": {"cell_angstrom": [10.5, 10.5, 29.0], "elements": "Si O O O O Si O Si O O O O O O O O Si O O O O Si Si O Si Si Si Si O O O O O O O O O Si O O O Si Si O O O Si O Si Si Si Si O O Si O O O O O O O Si Si O O Si Si O Si O O Hf O O O Hf O O Hf O Hf Hf Hf O O O Hf Hf Hf O O O O O O O O O O O Hf O Hf Hf O O O Hf Hf O Hf O Hf O O O O O Hf Hf O O O O O Hf O O O O Hf Hf O Hf O O O O O O O Hf Hf O Ge O Ge O O O Zr O Ge O O O O Ge O Zr O O Ge O O Ge O", "tags": "111110011001101000000000011101110111111111001001100110110110101100000001212111111121211212121212122122221121111111212222212221112212211122221222111111111111111111111111", "positions_angstrom": [[10.298, 9.771, 10.929], [6.158, 4.45, 11.33], [6.346, 10.467, 12.083], [0.216, 6.628, 13.319], [4.169, 10.431, 10.399], [8.188, 0.898, 6.699], [1.486, 5.811, 5.05], [4.922, 0.74, 11.603], [9.095, 4.496, 13.495], [5.612, 6.841, 7.046], [10.018, 4.666, 8.309], [7.972, 3.42, 9.461], [9.657, 2.906, 11.356], [2.063, 1.444, 7.67], [8.022, 10.13, 13.744], [3.98, 1.221, 5.721], [5.26, 0.381, 6.292], [0.76, 6.857, 7.365], [5.217, 0.581, 7.892], [10.128, 4.132, 5.803], [8.543, 2.496, 7.025], [6.962, 6.324, 7.845], [1.515, 7.2, 5.959], [6.756, 0.891, 5.887], [4.861, 9.972, 9.001], [0.666, 8.16, 13.375], [8.988, 2.245, 10.029], [9.03, 9.9, 15.043], [9.312, 0.175, 5.724], [3.413, 4.278, 10.497], [8.695, 5.317, 11.091], [2.775, 6.436, 11.843], [3.102, 7.544, 6.173], [9.074, 9.106, 10.062], [5.084, 2.202, 10.95], [9.59, 0.254, 12.01], [6.309, 9.381, 9.559], [9.373, 4.698, 16.707], [1.057, 10.362, 10.023], [10.198, 1.706, 9.04], [6.621, 5.64, 9.247], [4.707, 3.723, 11.33], [1.259, 4.335, 5.763], [4.125, 8.691, 8.307], [0.548, 8.722, 11.886], [7.865, 5.227, 6.979], [2.407, 1.551, 6.04], [5.736, 9.359, 15.261], [9.776, 4.402, 11.943], [0.943, 5.465, 8.186], [9.067, 4.085, 7.058], [7.818, 9.155, 9.003], [7.613, 7.25, 13.805], [0.387, 9.993, 7.589], [7.976, 0.677, 12.193], [9.466, 4.791, 18.303], [1.448, 0.438, 5.344], [7.903, 1.167, 10.581], [4.097, 3.8, 12.813], [7.754, 7.709, 8.278], [0.878, 4.629, 11.779], [8.077, 10.421, 8.044], [7.397, 4.701, 10.297], [2.156, 5.242, 10.979], [0.643, 8.482, 5.406], [5.111, 9.277, 5.967], [0.287, 9.986, 5.966], [4.492, 8.036, 6.851], [2.027, 2.975, 5.306], [0.948, 0.635, 8.59], [1.867, 4.512, 7.266], [1.558, 5.83, 9.605], [8.502, 9.595, 22.412], [10.063, 8.665, 14.548], [4.621, 9.588, 23.898], [1.393, 9.952, 16.707], [9.983, 0.888, 19.867], [6.073, 0.38, 17.788], [6.145, 2.218, 19.602], [9.224, 6.369, 14.558], [6.147, 4.404, 14.612], [4.999, 7.844, 19.698], [0.667, 0.834, 23.509], [2.375, 9.429, 18.362], [7.387, 0.846, 22.129], [8.706, 6.166, 20.315], [1.596, 4.563, 18.64], [5.919, 0.841, 23.522], [7.622, 6.112, 18.588], [3.259, 6.079, 22.418], [3.509, 9.514, 20.307], [1.812, 9.581, 23.936], [3.518, 6.152, 20.171], [4.621, 6.083, 23.899], [6.487, 7.759, 18.186], [1.814, 6.079, 23.936], [3.953, 0.715, 15.807], [7.067, 6.095, 23.95], [1.816, 2.58, 23.935], [0.889, 2.374, 19.709], [4.671, 4.339, 21.934], [0.67, 7.832, 23.513], [4.668, 0.836, 21.937], [0.668, 4.332, 23.512], [2.554, 2.716, 18.408], [1.703, 1.202, 14.314], [4.624, 2.591, 23.891], [8.685, 0.873, 18.313], [7.304, 2.267, 17.872], [10.2, 7.88, 19.864], [0.736, 9.77, 19.606], [4.808, 0.663, 19.829], [6.86, 4.195, 18.305], [10.378, 4.171, 19.951], [9.914, 0.846, 21.925], [8.186, 5.809, 16.369], [9.919, 7.84, 21.929], [4.672, 7.831, 21.94], [9.872, 9.595, 23.883], [5.918, 4.341, 23.524], [8.505, 6.095, 22.418], [6.116, 9.585, 19.914], [7.39, 7.843, 22.132], [7.067, 2.592, 23.944], [7.064, 9.592, 23.941], [8.784, 9.561, 20.236], [5.205, 4.094, 19.715], [8.702, 3.224, 16.397], [2.141, 0.831, 22.121], [9.873, 6.089, 23.891], [8.905, 2.686, 20.28], [8.503, 2.596, 22.413], [3.257, 9.582, 22.419], [3.849, 8.145, 18.134], [7.677, 9.384, 18.368], [3.339, 0.788, 18.418], [9.916, 4.343, 21.928], [2.145, 7.83, 22.128], [7.389, 4.348, 22.133], [2.141, 4.331, 22.123], [5.999, 5.996, 19.884], [9.875, 2.591, 23.885], [5.92, 7.839, 23.527], [3.257, 2.583, 22.414], [2.188, 8.316, 13.904], [0.951, 0.918, 15.894], [3.587, 3.188, 15.209], [2.051, 6.128, 19.249], [0.018, 5.226, 15.759], [4.108, 0.885, 12.996], [4.119, 3.917, 18.118], [7.665, 3.204, 14.55], [9.8, 0.798, 15.281], [5.613, 0.356, 16.087], [8.206, 9.472, 16.338], [4.777, 8.01, 12.751], [1.342, 7.541, 18.507], [6.636, 1.827, 15.853], [4.429, 4.467, 14.382], [1.265, 2.252, 16.939], [6.405, 8.735, 13.552], [3.637, 2.591, 20.3], [7.641, 2.033, 13.046], [3.373, 1.609, 14.418], [8.998, 7.792, 18.32], [0.73, 6.076, 20.441], [3.372, 7.187, 13.278], [3.754, 6.049, 14.573]]}, "structure_after_r2SCAN": {"cell_angstrom": [10.5, 10.5, 29.0], "elements": "Si O O O O Si O Si O O O O O O O O Si O O O O Si Si O Si Si Si Si O O O O O O O O O Si O O O Si Si O O O Si O Si Si Si Si O O Si O O O O O O O Si Si O O Si Si O Si O O Hf O O O Hf O O Hf O Hf Hf Hf O O O Hf Hf Hf O O O O O O O O O O O Hf O Hf Hf O O O Hf Hf O Hf O Hf O O O O O Hf Hf O O O O O Hf O O O O Hf Hf O Hf O O O O O O O Hf Hf O Ge O Ge O O O Zr O Ge O O O O Ge O Zr O O Ge O O Ge O", "tags": "111110011001101000000000011101110111111111001001100110110110101100000001212111111121211212121212122122221121111111212222212221112212211122221222111111111111111111111111", "positions_angstrom": [[10.382, 9.61, 10.858], [6.268, 4.393, 11.318], [6.528, 10.27, 12.084], [-0.05, 6.18, 12.886], [4.236, 10.391, 10.45], [8.188, 0.898, 6.699], [1.486, 5.811, 5.05], [5.131, 0.606, 11.63], [9.142, 4.27, 13.536], [5.612, 6.841, 7.046], [10.018, 4.666, 8.309], [8.038, 3.346, 9.508], [9.72, 2.915, 11.432], [2.063, 1.444, 7.67], [8.188, 9.759, 13.731], [3.98, 1.221, 5.721], [5.26, 0.381, 6.292], [0.76, 6.857, 7.365], [5.217, 0.581, 7.892], [10.128, 4.132, 5.803], [8.543, 2.496, 7.025], [6.962, 6.324, 7.845], [1.515, 7.2, 5.959], [6.756, 0.891, 5.887], [4.861, 9.972, 9.001], [0.654, 7.634, 13.038], [9.083, 2.23, 10.125], [9.229, 9.367, 14.944], [9.312, 0.175, 5.724], [3.576, 4.008, 10.361], [8.813, 5.279, 11.102], [3.05, 6.173, 11.674], [3.102, 7.544, 6.173], [9.097, 9.053, 10.016], [5.37, 2.058, 10.976], [9.761, 0.02, 12.049], [6.319, 9.381, 9.536], [9.86, 4.199, 16.535], [1.105, 10.295, 9.986], [10.254, 1.71, 9.074], [6.722, 5.613, 9.26], [4.876, 3.566, 11.266], [1.259, 4.335, 5.763], [4.125, 8.691, 8.307], [0.598, 8.389, 11.641], [7.865, 5.227, 6.979], [2.407, 1.551, 6.04], [5.745, 9.209, 15.236], [9.955, 4.445, 12.008], [0.943, 5.465, 8.186], [9.067, 4.085, 7.058], [7.825, 9.15, 8.988], [7.559, 6.92, 13.959], [0.387, 9.993, 7.589], [8.154, 0.469, 12.237], [9.972, 4.256, 18.143], [1.448, 0.438, 5.344], [8.084, 1.073, 10.673], [4.223, 3.675, 12.721], [7.754, 7.709, 8.278], [1.102, 4.361, 11.698], [8.077, 10.421, 8.044], [7.519, 4.671, 10.307], [2.335, 4.983, 10.859], [0.643, 8.482, 5.406], [5.111, 9.277, 5.967], [0.287, 9.986, 5.966], [4.492, 8.036, 6.851], [2.027, 2.975, 5.306], [0.948, 0.635, 8.59], [1.867, 4.512, 7.266], [1.66, 5.706, 9.581], [8.98, 8.861, 22.281], [10.162, 8.126, 14.306], [5.099, 8.854, 23.767], [1.88, 9.193, 16.583], [10.528, 0.147, 19.729], [6.524, -0.161, 17.785], [6.642, 1.555, 19.628], [9.248, 6.071, 14.58], [6.145, 3.891, 14.749], [5.454, 7.132, 19.593], [1.145, 0.099, 23.378], [2.853, 8.674, 18.242], [7.865, 0.112, 21.998], [9.191, 5.463, 20.192], [2.064, 3.83, 18.496], [6.397, 0.107, 23.392], [8.049, 5.434, 18.5], [3.737, 5.345, 22.287], [4.0, 8.777, 20.176], [2.29, 8.847, 23.806], [3.98, 5.398, 20.052], [5.099, 5.348, 23.769], [6.916, 7.064, 18.084], [2.292, 5.344, 23.806], [4.383, 0.954, 15.981], [7.544, 5.36, 23.82], [2.294, 1.845, 23.805], [1.379, 1.684, 19.662], [5.149, 3.604, 21.804], [1.147, 7.097, 23.382], [5.145, 0.102, 21.806], [1.146, 3.597, 23.381], [3.047, 1.976, 18.283], [2.08, 0.548, 14.341], [5.102, 1.856, 23.761], [9.232, 0.074, 18.182], [7.923, 1.634, 18.012], [10.647, 7.14, 19.726], [1.231, 9.033, 19.489], [5.296, -0.034, 19.712], [7.344, 3.526, 18.28], [10.845, 3.482, 19.787], [10.392, 0.111, 21.794], [8.421, 5.068, 16.242], [10.397, 7.106, 21.799], [5.15, 7.096, 21.809], [10.35, 8.86, 23.752], [6.396, 3.607, 23.394], [8.982, 5.36, 22.287], [6.591, 8.88, 19.8], [7.867, 7.108, 22.001], [7.545, 1.858, 23.814], [7.542, 8.858, 23.811], [9.271, 8.832, 20.125], [5.656, 3.408, 19.625], [9.302, 2.692, 16.237], [2.618, 0.097, 21.99], [10.351, 5.355, 23.76], [9.34, 1.983, 20.001], [8.98, 1.861, 22.283], [3.735, 8.848, 22.288], [4.278, 7.338, 18.036], [8.103, 8.697, 18.264], [3.809, 0.029, 18.321], [10.394, 3.609, 21.798], [2.623, 7.095, 21.997], [7.867, 3.614, 22.003], [2.619, 3.596, 21.992], [6.47, 5.312, 19.826], [10.353, 1.857, 23.754], [6.398, 7.104, 23.396], [3.735, 1.848, 22.283], [2.104, 7.72, 13.723], [1.317, 0.164, 15.872], [3.337, 3.092, 15.009], [2.525, 5.397, 19.103], [0.321, 5.074, 15.628], [4.434, 0.807, 13.084], [4.599, 3.204, 18.019], [7.857, 2.956, 14.688], [10.16, 0.102, 15.321], [5.92, 0.151, 16.151], [8.438, 8.746, 16.183], [4.796, 8.005, 12.7], [1.78, 6.808, 18.397], [7.154, 1.417, 16.012], [4.511, 4.213, 14.342], [1.595, 1.45, 16.982], [6.482, 8.494, 13.577], [4.104, 1.862, 20.166], [7.88, 1.735, 13.22], [3.567, 1.423, 14.467], [9.43, 7.114, 18.173], [1.22, 5.342, 20.325], [3.538, 6.92, 13.139], [4.085, 5.887, 14.453]]}, "run_times": ["melt and quench of 2 cells with the learned potential PET-MAD, 64 runs (168 atoms): 2,061 to 5,232 s each on 4 vCPUs (AMD EPYC, Intel Xeon).", "r²SCAN relaxation, 128 runs (168 atoms): 105 to 713 s each on 16 vCPUs (AMD EPYC, Intel Xeon).", "HSE06 single point, 3 runs (168 atoms): 410 to 518 s each on 16 vCPUs (AMD EPYC)."]}